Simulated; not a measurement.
{"formula": "RbSrTaSe4", "space_group": "P2_1/m", "property": "relaxed structure and formation energy", "method": {"name": "r²SCAN+rVV10", "program": "dft"}, "notes": ["A learned potential took the relaxation's first steps, and DFT finished it. No distortion of lower symmetry was looked for, except any that an order of spins or orbitals brings, so the crystal may be unstable against one.", "The values with spin–orbit coupling rest on a further run, with no atom moved. All the others leave it out.", "The hull is built from a list of measured and predicted phases of these elements, in the same method. Most of those were relaxed by a learned potential and then loosely by DFT, which in a few left the potential's cell as it was.", "In our tests the cohesive energies of 22 transition metals missed by 0.4 eV per atom on average, and a compound carries its elements' errors in proportion.", "A label such as Se1 counts that element's sites, in the structure's order.", "Our list of phases has no other structure of this formula, so none was compared.", "The gap in r²SCAN+rVV10 is typically 20 to 30% too narrow, by our tests."], "structure": {"cell": {"a": 7.134, "b": 7.167, "c": 9.328, "beta": 108.17}, "sites": [["Rb", "2e", 0.2258, 0.25, 0.4324], ["Sr", "2e", 0.27, 0.25, 0.951], ["Ta", "2e", 0.7087, 0.25, 0.8125], ["Se", "2e", 0.9026, 0.25, 0.0721], ["Se", "2e", 0.9099, 0.25, 0.6501], ["Se", "4f", 0.4878, 0.5104, 0.7659]], "relaxed_in": "r²SCAN+rVV10", "before_relaxation": {"source": "a calculated one from the Alexandria database", "space_group": "P2_1/m", "cell": {"a": 7.252, "b": 7.305, "c": 9.574, "beta": 107.53}, "sites": [["Rb", "2e", 0.2285, 0.25, 0.4334], ["Sr", "2e", 0.271, 0.25, 0.9515], ["Ta", "2e", 0.7143, 0.25, 0.8188], ["Se", "2e", 0.9056, 0.25, 0.0716], ["Se", "2e", 0.9157, 0.25, 0.6592], ["Se", "4f", 0.4958, 0.5084, 0.7736]]}}, "values": {"formation_energy_eV_per_atom": -1.485, "energy_above_hull_meV_per_atom": 3, "cohesive_energy_eV_per_atom": 4.62, "band_gap_eV": 2.27, "gap_is_direct": false, "least_direct_gap_eV": 2.3, "density_g_per_cm3": 4.91, "volume_Å3_per_atom": 32.37, "magnetic_order": "none", "formation_energy_with_spin_orbit_eV_per_atom": -1.485, "band_gap_with_spin_orbit_eV": 2.26, "least_direct_gap_with_spin_orbit_eV": 2.3, "dimensions_of_bonding": 3, "is_polar": false, "nearest_neighbours_Å": {"Ta–Se": 2.38, "Sr–Se": 3.16, "Rb–Se": 3.43}, "neighbours": {"Rb": "8 Se at 3.43 to 3.73 Å", "Sr": "8 Se (6 at 3.16 to 3.25 and 2 at 3.77 Å) and 2 Ta at 3.74 and 3.81 Å [1 more Se at 4.30 Å]", "Ta": "4 Se (1 at 2.38 and 3 at 2.39 Å) [TaSe₄ tetrahedron, angles 102 to 112°]", "Se1": "1 Ta at 2.38 Å, 3 Sr (1 at 3.16 and 2 at 3.77 Å) and 1 Rb at 3.43 Å", "Se2": "1 Ta at 2.39 Å, 1 Sr at 3.16 Å and 3 Rb (1 at 3.47 and 2 at 3.73 Å)", "Se3": "1 Ta at 2.39 Å, 2 Sr at 3.17 and 3.25 Å and 2 Rb at 3.59 and 3.61 Å"}, "lowest_mixture_of_other_formulas": [{"formula": "RbTaSe3", "space_group": "Cmc2_1", "share_of_atoms": 0.714, "formation_energy_eV_per_atom": -1.128, "structure_is_by_analogy": true}, {"formula": "SrSe", "space_group": "Fm-3m", "share_of_atoms": 0.286, "formation_energy_eV_per_atom": -2.388, "structure_is_from": "the Materials Project"}], "energy_above_that_mixture_meV_per_atom": 3}, "notes_on_the_results": {"notes": ["Through its 8 Se, Sr shares edges with 4 Sr and 4 Ta, and corners with 2 Sr. Through its 4 Se, Ta shares edges with 4 Sr. That count leaves out Rb.", "The formation energy is relative to bcc Rb, fcc Sr (ferromagnetic in r²SCAN+rVV10, unlike the real metal; the moments lower that metal by about 8 meV per Sr atom), bcc Ta and trigonal Se.", "The relaxed crystal is itself among the listed phases, one from Alexandria.", "No moments survive from a start with parallel spins.", "The band gap is indirect, from a point near k = (0.33, 0, 0.26) to Γ. The least direct gap lies at Γ. Here k is in the reciprocal axes of the conventional cell."], "on_the_method": {"known_error": "On compounds with a large volume per atom in our tests, it missed measured formation enthalpies by 0.06 eV per atom and volumes by 1.7% on average. Its competing phases and elements may have used any of our builds. Put on one zero, their energies agreed within 0.13 meV per atom in nine of ten, but about one magnetic run in fifty ended in another state."}}, "run_times": {"relaxation_and_ground_state": ["The learned potential PET-MAD, first guess at the structure, which DFT may not use (14 atoms): 8 s on 4 vCPUs (AMD EPYC).", "r²SCAN+rVV10 single point, 2 runs (14 atoms): 5 s (18 k-points) and 32 s (24 k-points, spin-polarised) on 4 vCPUs.", "r²SCAN+rVV10 single point (14 atoms, 90 k-points): 7 s on 16 vCPUs (AMD EPYC).", "r²SCAN+rVV10 relaxation (14 atoms, 24 k-points, 7 steps): 9 s on 16 vCPUs (AMD EPYC).", "r²SCAN+rVV10 single point with band energies, 3 runs (14 atoms, 24 k-points): from 7 s (bands at 30 k-points) to 10 s (bands at 76 k-points) on 16 vCPUs, summing to 25 s.", "r²SCAN+rVV10 single point with band energies (14 atoms, 24 k-points, bands at 10 k-points): 26 s on 4 vCPUs (Intel Xeon).", "r²SCAN+rVV10+SOC single point with band energies (14 atoms, 18 k-points, bands at 13 k-points): 19 s on 16 vCPUs (Intel Xeon).", "Together these used 21 vCPU-minutes."]}}